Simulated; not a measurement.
{"formula": "Li3La3InSi2", "space_group": "P-62m", "property": "electric field gradients and quadrupole couplings", "method": {"name": "r²SCAN", "program": "dft", "known_error": "In our tests on 74 crystals, 83 quadrupole couplings of various elements lay typically 10% from the measured ones, and within 25% four times in five, though small ones can be far off."}, "notes": ["The gradients are for atoms at rest. Vzz is the tensor's principal value of largest size. A coupling is the size of eQVzz/h, for the isotope's tabulated quadrupole moment Q (Stone, IAEA, INDC(NDS)-0833, 2021).", "Spin–orbit coupling is left out, which can move the gradients at and beside In. In our tests it moved some heavy elements' by next to nothing, and Bi's in Bi₂Se₃ by over half."], "caution": "Some of these results are doubtful; see the notes after them.", "values": {"sites": {"Li": {"Vzz_1e21_V_per_m2": 0.03}, "La": {"Vzz_1e21_V_per_m2": 13.3, "asymmetry": 0.49, "isotope": "139La", "quadrupole_coupling_size_MHz": 66.5, "highest_NQR_line_MHz": 13.9}, "In": {"Vzz_1e21_V_per_m2": 14.6, "asymmetry": 0.0, "Vzz_axis": "along c", "isotope": "115In", "quadrupole_coupling_size_MHz": 273, "highest_NQR_line_MHz": 45.5}, "Si": {"Vzz_1e21_V_per_m2": -1.47, "asymmetry": 0.0}}}, "structure": {"cell": {"a": 7.707, "c": 4.379}, "sites": [["Li", "3f", 0.2533, 0, 0], ["La", "3g", 0.5668, 0, 0.5], ["In", "1b", 0, 0, 0.5], ["Si", "2c", "1/3", "2/3", 0]], "relaxed_in": "r²SCAN", "starting_structure": "a guess, made by putting other elements into another crystal's structure, and relaxing or resizing it with learned potentials"}, "ground_state": {"method": "r²SCAN", "program": "dft", "energy_above_hull_meV_per_atom": 0, "magnetic_order": "none"}, "notes_on_the_results": {"notes": ["By Löwdin's projections, In's p orbital along the axis of Vzz holds 0.82 electrons, and the two across it 1.01 each on average. These counts move charge from anions to cations, so they compare only between sites with like neighbours, and to about 0.03 electron. In our tests an imbalance of under 0.2 electron followed the gradient poorly.", "At Li, La and Si, a coarser mesh of k-points may change the gradient by up to a quarter, or by 0.04 × 10²¹ V/m² where it is small.", "At Li the asymmetry comes out as 0.25, and 7Li's coupling and highest NQR line as 0.032 and 0.016 MHz. Only Vzz is given as a value, and it shows only that the gradient is near zero, since in a metal so small a one may be mostly the k-mesh's noise."]}, "run_times": {"this_property": ["r²SCAN single point with electric field gradients (9 atoms, 2,299 k-points): 15 s on 16 vCPUs (Intel Xeon).", "r²SCAN single point with electric field gradients (9 atoms, 1,215 k-points): 39 s on 4 vCPUs (Intel Xeon).", "r²SCAN single point (9 atoms, 539 k-points): 14 s on 4 vCPUs (AMD EPYC).", "Together these used 7.5 vCPU-minutes."]}}